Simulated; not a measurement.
{"formula": "Rb4ThMo4O16", "space_group": "C2/c", "property": "orbital make-up of the electronic states", "method": {"name": "r²SCAN, with Löwdin's projections of the states", "program": "our DFT code", "known_error": "In our tests on 61 crystals, our DFT code and VASP agreed within 0.05 eV on a centre and 1 point on a share nine times in ten, but another choice of orbitals often changes a share by 10 to 60% of itself, and typically moves a centre by 0.1 eV, or by 0.3 for an early metal's d and 0.7 for a metal's p."}, "notes": ["Our DFT code projects the states on free atoms' orbitals, made orthogonal by Löwdin's method, and our own script averages over energy, so counts and shares are approximate.", "A shell's centre is the mean energy of the middle 80% of its filled states, over all its element's atoms, and its marks are the means around their 10% and 90% points. Its count includes its share of the bonds, so a formally empty shell has one too.", "What a shell has below the lowest energy that is counted, as in the 2s bands of N, O and F, is left out, so its count can be short.", "Energies are from the valence-band top, and states are counted down to −12 eV, or −17 for Rb 4p. A shell may have gaps between its marks, so its centre is a mean and needn't be a level. Weight in a distant band can pull a mark far out, and the centre too.", "The shares of the highest filled and the lowest empty state are means over any states that are degenerate with them. Those within 0.3 eV can differ, since a flatter band nearby can outweigh that state.", "In reality the 5f states of Th are much changed by spin–orbit coupling and by correlation, which are left out, so their figures are only a rough guide.", "The rest of the states lies in shells that aren't named, such as most elements' outer s, or in no orbital, as between the atoms. Most metals' empty p shells aren't projected on, so their neighbours' counts and shares take in part of that weight.", "The d shell of Th is wide enough to take in part of the neighbours' states, so its weight in the filled states can be too high.", "The f shell of Th is empty in the free atom, so its count is mixed in from other states, and its weight in the filled states depends much on the projection.", "r²SCAN puts the empty f levels of Th too low, so their share of the lowest empty states can be too high.", "These states are calculated without spin–orbit coupling, which would split Rb 4p, Th 5f and Th 6d.", "The remaining notes are on the crystal's structure and ground state.", "In a wide-gap oxide of Ti, V, Nb, Ta, Mo or W, the gap in r²SCAN is typically 0 to 15% below the measured edge of absorption, by our tests."], "structure": {"cell": {"a": 26.921, "b": 6.39, "c": 11.408, "beta": 114.05}, "sites": [["Rb", "8f", 0.1106, 0.2483, 0.2058], ["Rb", "8f", 0.2253, 0.2523, 0.6494], ["Th", "4e", 0, 0.7475, 0.25], ["Mo", "8f", 0.0509, 0.2453, 0.474], ["Mo", "8f", 0.1637, 0.2176, 0.9182], ["O", "8f", 0.0027, 0.0535, 0.381], ["O", "8f", 0.0318, 0.362, 0.5919], ["O", "8f", 0.0554, 0.4408, 0.3678], ["O", "8f", 0.0911, 0.1583, 0.8393], ["O", "8f", 0.114, 0.1328, 0.5546], ["O", "8f", 0.1806, 0.4221, 0.8389], ["O", "8f", 0.1834, 0.2852, 0.0804], ["O", "8f", 0.1976, 0.01, 0.4051]], "relaxed_in": "r²SCAN", "starting_structure": "a measured one from the Crystallography Open Database"}, "values": {"filled_shells": {"Rb 4p": {"electrons_per_atom": 6.0, "centre_eV": -8.19, "lower_mark_eV": -8.3, "upper_mark_eV": -8.0}, "Th 6d": {"electrons_per_atom": 1.3, "centre_eV": -3.22, "lower_mark_eV": -4.5, "upper_mark_eV": -1.2}, "Th 5f": {"electrons_per_atom": 0.6, "centre_eV": -1.97, "lower_mark_eV": -3.9, "upper_mark_eV": -0.5}, "Mo 4d": {"electrons_per_atom": 3.4, "centre_eV": -3.38, "lower_mark_eV": -4.3, "upper_mark_eV": -2.6}, "O 2p": {"electrons_per_atom": 4.8, "centre_eV": -1.71, "lower_mark_eV": -3.9, "upper_mark_eV": -0.2}}, "shares_within_0.3_eV_of_the_valence_band_top_percent": {"O 2p": 97, "the rest": 2}, "shares_within_0.3_eV_of_the_conduction_band_bottom_percent": {"Mo 4d": 54, "O 2p": 31, "Th 5f": 6, "Th 6d": 4, "the rest": 6}, "shares_of_the_highest_filled_state_percent": {"O 2p": 99, "the rest": 1}, "shares_of_the_lowest_empty_state_percent": {"Mo 4d": 55, "O 2p": 29, "Th 6d": 6, "Th 5f": 4, "the rest": 6}}, "ground_state": {"method": "r²SCAN", "program": "our DFT code", "energy_above_hull_meV_per_atom": 0, "magnetic_order": "none"}, "notes_on_the_results": {"notes": ["The highest energy at which Rb 4p holds most of the states is −7.99 eV, and the next band begins 3.30 eV above that."]}, "run_times": {"this_property": ["Our DFT code, r²SCAN single point with density of states (50 atoms, 48 k-points, 486-point k-mesh for the density of states): 17 min on 16 vCPUs (AMD EPYC)."]}}